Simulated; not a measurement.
{"formula": "La2Cu3Ag", "space_group": "Fmmm", "property": "Bader charges", "method": {"name": "r²SCAN, with Bader's analysis of the density", "program": "our DFT code", "known_error": "In our tests on over 100 crystals, our DFT code's and VASP's mean charges of an element differed by 0.01 e in the median, and by about 0.3 e at most, in perchlorates, where our DFT code's match a calculation with all the electrons."}, "notes": ["A Bader charge is not an oxidation state: in a salt it's usually smaller, and in an alloy it also counts how the atoms share the space.", "Our own script averages the atoms' charges, and gives any maximum of the density on a bond between two like atoms of a non-metal or metalloid to those atoms.", "Electrons between the atoms, as in an electride, count as an atom's unless the density has a maximum there."], "values": {"mean_charges_e": {"La": 1.45, "Cu": -0.67, "Ag": -0.89}, "mean_basin_volumes_Å3": {"La": 23.1, "Cu": 20.0, "Ag": 24.6}}, "structure": {"cell": {"a": 7.738, "b": 8.855, "c": 15.276}, "sites": [["La", "8f", 0.25, 0.25, 0.25], ["La", "8g", 0.2467, 0, 0], ["Cu", "8i", 0, 0, 0.1617], ["Cu", "16m", 0, 0.2418, 0.0808], ["Ag", "8i", 0, 0, 0.3335]], "relaxed_in": "r²SCAN", "starting_structure": "a calculated one from the Alexandria database"}, "ground_state": {"method": "r²SCAN", "program": "our DFT code", "energy_above_hull_meV_per_atom": 20, "magnetic_order": "none"}, "run_times": {"this_property": ["Our DFT code, r²SCAN single point with Bader charges (12 atoms, 400 k-points): 22 s on 16 vCPUs (AMD EPYC)."]}}